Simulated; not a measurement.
{"formula": "Y2Ru2Zn", "space_group": "C2/c", "property": "Bader charges", "method": {"name": "r²SCAN, with Bader's analysis of the density", "program": "our DFT code", "known_error": "In our tests on over 100 crystals, our DFT code's and VASP's mean charges of an element differed by 0.01 e in the median, and by about 0.3 e at most, in perchlorates, where our DFT code's match a calculation with all the electrons."}, "notes": ["A Bader charge is not an oxidation state: in a salt it's usually smaller, and in an alloy it also counts how the atoms share the space.", "Our own script averages the atoms' charges, and gives any maximum of the density on a bond between two like atoms of a non-metal or metalloid to those atoms.", "Electrons between the atoms, as in an electride, count as an atom's unless the density has a maximum there."], "caution": "The crystal's structure or ground state is in some doubt; see the notes after the results.", "structure": {"cell": {"a": 9.562, "b": 5.446, "c": 7.964, "beta": 105.32}, "sites": [["Y", "8f", 0.1479, 0.1483, 0.1482], ["Ru", "8f", 0.1384, 0.3549, 0.5091], ["Zn", "4e", 0, 0.6353, 0.25]], "relaxed_in": "r²SCAN", "starting_structure": "a calculated one from the Alexandria database"}, "values": {"mean_charges_e": {"Y": 1.57, "Ru": -1.4, "Zn": -0.33}, "mean_basin_volumes_Å3": {"Y": 16.0, "Ru": 24.9, "Zn": 18.2}}, "ground_state": {"method": "r²SCAN", "program": "our DFT code", "energy_above_hull_meV_per_atom": 43, "magnetic_order": "ferromagnetic", "kind_of_order_is_decided_in_this_method": false}, "notes_on_the_results": {"notes": ["The remaining notes are on the crystal's structure and ground state.", "Another structure of this formula, one from OQMD in space group Immm, lies 35 meV per atom below the crystal.", "The magnetic order is undecided, since the lowest states are too close to rank with confidence. DFT often gives a metal weak moments that the real one lacks, so this one's may not be real.", "The ground state leaves out spin–orbit coupling, which is strong on Ru, and can change or remove the moments, and with them the order and any gap."]}, "run_times": {"this_property": ["Our DFT code, r²SCAN single point with Bader charges (10 atoms, 500 k-points, spin-polarised): 52 s on 16 vCPUs (AMD EPYC)."]}}